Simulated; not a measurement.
{"formula": "Nb3Mo(PO4)6", "space_group": "R3", "property": "band gap", "method": {"name": "HSE06, without phonons or spin–orbit coupling", "program": "dft", "known_error": "In our one test on a magnet of a 4d or 5d metal HSE06's gap was about 2 eV wider than the measured one, and in 44 magnetic insulators of 3d metals it missed by 0.7 eV on average."}, "notes": ["An atomic sphere holds only a third to three quarters of a 4d or 5d ion's spin.", "Coordinates of k are in the reciprocal axes of the conventional cell.", "The remaining notes are on the crystal's structure and ground state.", "The gap in r²SCAN+U may be too narrow, but a U on Mo or W can also open a gap in a crystal that is really a metal.", "r²SCAN+U can choose the wrong magnetic order, or give one to a crystal that really has none."], "caution": "Some of these results are doubtful; see the notes after them.", "values": {"band_gap_eV": 1.7, "gap_type": "direct", "valence_top_at": "zone-boundary point k = (0, 0, 1.5)", "conduction_bottom_at": "zone-boundary point k = (0, 0, 1.5)", "least_direct_gap_eV": 1.7, "sizes_of_the_largest_moments_within_atomic_spheres_μB": {"Mo": 1.74}}, "structure": {"cell": {"a": 8.69, "c": 22.347}, "sites": [["Nb", "3a", 0, 0, 0], ["Nb", "3a", 0, 0, 0.216], ["Nb", "3a", 0, 0, 0.4984], ["Mo", "3a", 0, 0, 0.7151], ["P", "9b", 0.0502, 0.6627, 0.774], ["P", "9b", 0.0519, 0.3832, 0.2752], ["O", "9b", -0.0024, 0.1875, 0.263], ["O", "9b", 0.0209, 0.1945, 0.5516], ["O", "9b", 0.058, 0.8372, 0.7687], ["O", "9b", 0.0496, 0.8463, 0.053], ["O", "9b", 0.1607, 0.6852, 0.1151], ["O", "9b", 0.1497, 0.6608, 0.8305], ["O", "9b", 0.1755, 0.4571, 0.619], ["O", "9b", 0.1722, 0.4456, 0.3283]], "relaxed_in": "r²SCAN+U (U = 2.7 eV on Mo)", "starting_structure": "a guess, made by putting other elements into another crystal's structure, and relaxing or resizing it with learned potentials"}, "ground_state": {"method": "r²SCAN+U", "program": "dft", "energy_above_hull_meV_per_atom": 0, "band_gap_eV": 1.73, "magnetic_order": "ferromagnetic", "kind_of_order_is_decided_in_this_method": false}, "notes_on_the_results": {"notes": ["Both edges belong to the majority spin.", "HSE06 can hold up moments and open a false gap in a compound of a 4d or 5d metal that is really a metal, as many ruthenates and molybdates are.", "The remaining notes are on the crystal's structure and ground state.", "The magnetic order is undecided, since the lowest states are too close to rank with confidence. The spins lie 8.7 Å or more apart and hardly couple, so they would be paramagnetic at all but the lowest temperatures."]}, "run_times": {"this_property": ["HSE06 single point with band energies (34 atoms, 16 k-points, bands at 6 k-points, spin-polarised): 3.2 min on 16 vCPUs (AMD EPYC).", "PBEsol+U single point (34 atoms, 9 k-points, spin-polarised): 21 s on 4 vCPUs (AMD EPYC).", "HSE06 single point (34 atoms, 16 k-points, spin-polarised): 3.0 min on 16 vCPUs (AMD EPYC).", "Together these used 1.7 vCPU-hours."]}}